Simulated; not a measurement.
{"material": "amorphous SiO₂/largely crystalline HfO₂ with an oxide layer of 75% Ba and 25% Eu", "family": "dipole layers between amorphous silica and largely crystalline hafnia", "design": {"dopant": "Eu", "codopant": "Ba", "share": 75}, "added_cations_1e14_per_cm2": {"Ba": 5.44, "Eu": 1.81}, "method": "Learned potentials made this structure. NEP89 quenched the two films, and PET-MAD relaxed them, and then, with every mass set to 25 u, melted the middle of the stack at 5000 K, held it at 3200 K for 4.5 ps, cooled it to 1400 K in 9 ps and then to 100 K, and relaxed it. r²SCAN in VASP at 420 eV (PAW, Γ point, dipole correction) then relaxed it for up to 12 steps, towards 0.12 eV/Å. Atoms tagged 0 stayed where the potentials put them, and those tagged 2 moved as one body. A threshold shift is the vacuum step of a blank, which is the same stack with a layer of HfO₂, less this stack's. The learned potential is poor for open 4f shells, so it melted Y in place of Eu, and only the DFT relaxation tells the two apart. There Eu is trivalent, with its 4f electrons held in the core, so their levels are left out of the gap. Our DFT code has no PAW file of Eu, Gd or Yb with 4f in the core, so VASP calculated these cells. The undoped ones are our DFT code's.", "check_against_measurements": "This method missed its check: for six elements, differences between mean shifts were 0.32 V off, where 0.25 was allowed and predicting no change gives 0.44. That supports a large change's direction, and not its size. The other quantities are unchecked. No measured shift was compared for Ba. No measured shift was compared for Eu.", "limits": "There is no silicon channel, gate metal or fixed charge, and the layer was put at the interface by hand. The potentials have no explicit long-range electrostatics. PET-MAD's energies favour large dipoles more than r²SCAN's do, so it probably exaggerates differences between layers. The slab's free faces can set its gap. The melt's height is fixed by an assumed volume for each oxide, which the added thickness mostly repeats.", "note": "This is one small glass. Its step scatters from glass to glass by 0.6 to 1.2 V, depending on the layer, so only the mean of many is a prediction. A state's shares are of its weight inside VASP's PAW spheres, and another division would give other shares.", "zero_of_the_shifts": "The blank only adds HfO₂ to HfO₂, which should shift nothing, yet its vacuum step lies 0.26 ± 0.05 V from that of the stack with no layer, for an unknown cause. So the zero of these shifts is unsure by about that much, and those from the blank were mostly more negative than the measured ones.", "threshold_shift_of_all_cells_V": {"mean": -1.198, "standard_error": 0.086, "cells": 127, "mean_from_the_stack_with_no_layer": -0.934}, "r2SCAN": {"vacuum_step_hafnia_less_silica_eV": -0.541, "slab_gap_eV": 4.299, "highest_filled_state_shares": {"Si": 0.0, "O": 0.95, "Hf": 0.05, "Ba": 0.0, "Eu": 0.0}, "lowest_empty_state_shares": {"Si": 0.03, "O": 0.26, "Hf": 0.47, "Ba": 0.15, "Eu": 0.1}, "threshold_shift_V": -1.541, "largest_force_left_eV_per_angstrom": 0.135, "dopants": {"Ba": {"effective_coordination_number": 4.81, "oxygen_bond_angstrom": 2.683, "share_of_its_oxygens_on_Si": 0.62, "share_of_its_oxygens_on_Hf": 0.45}, "Eu": {"effective_coordination_number": 5.13, "oxygen_bond_angstrom": 2.308, "share_of_its_oxygens_on_Si": 0.73, "share_of_its_oxygens_on_Hf": 0.36}}, "Si_O_Si_bridges": 40, "oxygens_on_one_Si": 16, "O_O_bonds": 0}, "structure_from_the_learned_potentials": {"cell_angstrom": [10.5, 10.5, 30.0], "elements": "Si Si Si O O Si O Si O O O O O Si O Si O Si O O O Si O O Si O O O O O Si Si Si O Si Si O Si O O O O Si O Si O O O O O Si Si O O O Si Si O O O Si O O Si O O O O O O O O Hf O O O Hf O O O O O O O O O O O Hf Hf O O O O Hf O Hf Hf Hf Hf Hf O O O O Hf O Hf O Hf Hf O O O O Hf O O Hf O Hf Hf Hf O O Hf Hf O Hf Hf O O O O Hf O O O O O O O O O O O Ba Ba O O O O Ba Ba Eu Eu O O O Ba Ba", "tags": "10000010011110101010001000001111110011000001101000111111111011110110100012221221221222211111122111212121121212221121112221122111221221211122122111111111111111111", "positions_angstrom": [[4.516, 6.312, 12.169], [4.351, 6.326, 9.026], [2.448, 8.462, 8.178], [2.838, 4.144, 6.338], [7.627, 9.33, 5.48], [5.653, 1.527, 7.927], [4.902, 0.959, 9.233], [7.677, 0.293, 6.174], [6.146, 0.677, 6.608], [0.889, 4.383, 12.529], [6.642, 10.1, 16.218], [4.027, 6.469, 10.606], [4.318, 7.632, 13.108], [7.079, 5.138, 6.28], [7.533, 8.465, 12.201], [1.261, 4.443, 6.587], [2.492, 3.85, 10.535], [0.442, 7.311, 6.528], [3.146, 0.326, 10.97], [1.574, 8.473, 6.794], [0.241, 3.421, 5.786], [9.214, 2.897, 6.103], [6.976, 4.932, 15.47], [8.537, 1.519, 5.443], [8.112, 7.9, 6.11], [5.745, 7.101, 8.868], [7.882, 7.853, 7.731], [10.353, 6.924, 7.979], [8.123, 3.025, 11.539], [0.113, 2.921, 10.271], [0.173, 7.318, 9.55], [9.407, 2.201, 11.087], [8.41, 7.416, 11.431], [0.508, 5.965, 10.403], [7.291, 6.694, 8.72], [4.309, 4.074, 7.016], [9.906, 6.39, 14.846], [7.75, 0.745, 16.062], [3.362, 9.729, 8.526], [4.557, 2.524, 7.328], [8.149, 4.062, 5.718], [8.451, 0.153, 7.592], [8.473, 1.536, 8.46], [9.69, 8.136, 10.592], [3.265, 0.628, 9.436], [7.405, 5.312, 7.872], [1.434, 8.348, 9.467], [3.285, 7.091, 8.092], [7.002, 2.208, 8.53], [9.685, 7.836, 5.676], [0.923, 6.971, 14.49], [0.217, 5.783, 12.0], [7.864, 6.519, 10.175], [3.422, 5.173, 12.709], [9.916, 1.324, 12.392], [9.654, 1.677, 14.018], [4.243, 2.204, 13.965], [8.886, 1.103, 9.964], [0.524, 1.379, 14.797], [4.376, 4.826, 8.451], [2.478, 3.971, 12.17], [5.966, 5.699, 12.454], [5.616, 2.789, 13.266], [1.452, 3.267, 9.409], [0.984, 4.418, 8.207], [2.219, 1.847, 8.909], [1.008, 6.939, 12.815], [9.368, 2.627, 7.7], [9.132, 3.179, 14.262], [7.318, 6.586, 5.545], [1.026, 5.926, 5.95], [5.529, 4.662, 6.09], [1.363, 9.915, 20.471], [3.838, 6.423, 22.734], [6.325, 1.177, 24.493], [3.838, 9.923, 22.736], [6.381, 2.961, 20.339], [6.367, 6.424, 22.536], [1.12, 6.419, 22.557], [10.445, 9.988, 19.003], [6.324, 4.675, 24.491], [3.526, 1.17, 24.554], [5.149, 1.279, 20.862], [8.765, 8.171, 24.557], [1.08, 4.67, 24.513], [6.325, 8.18, 24.486], [9.094, 2.916, 22.742], [5.838, 6.693, 18.37], [6.188, 10.026, 20.376], [8.355, 6.566, 16.037], [2.334, 8.213, 20.103], [7.616, 4.53, 20.682], [4.368, 8.558, 16.253], [6.367, 9.93, 22.532], [2.377, 6.421, 24.137], [7.562, 9.154, 19.123], [9.316, 8.132, 19.143], [6.242, 6.284, 20.35], [10.212, 1.168, 23.037], [9.25, 1.312, 19.2], [7.618, 9.922, 24.121], [0.076, 2.972, 18.895], [1.122, 9.922, 22.556], [5.473, 8.125, 20.914], [2.289, 1.162, 19.831], [2.376, 2.919, 24.136], [9.207, 7.991, 17.142], [10.209, 4.668, 23.039], [1.168, 8.525, 14.706], [7.618, 6.421, 24.124], [2.376, 9.921, 24.137], [9.094, 9.919, 22.74], [10.396, 8.228, 20.942], [5.565, 3.412, 18.44], [6.369, 2.92, 22.534], [1.404, 2.934, 20.43], [8.718, 5.037, 17.378], [7.603, 1.113, 20.298], [7.617, 2.918, 24.123], [3.525, 8.171, 24.553], [4.956, 4.673, 23.017], [1.462, 6.405, 20.445], [5.911, 8.523, 17.503], [1.122, 2.915, 22.555], [3.84, 2.922, 22.738], [9.182, 4.799, 19.438], [7.04, 3.766, 17.142], [9.109, 6.077, 12.26], [4.955, 8.174, 23.015], [4.957, 1.173, 23.017], [8.901, 0.8, 17.213], [1.081, 8.172, 24.514], [8.764, 4.668, 24.555], [2.357, 4.641, 20.024], [10.21, 8.171, 23.039], [8.185, 6.625, 19.77], [10.423, 1.227, 20.932], [5.069, 9.886, 18.728], [1.081, 1.172, 24.514], [8.767, 1.167, 24.555], [0.132, 6.374, 18.979], [9.095, 6.42, 22.745], [3.524, 4.672, 24.552], [5.142, 4.653, 20.892], [8.48, 0.619, 14.58], [10.483, 4.639, 20.976], [4.142, 1.436, 17.65], [1.475, 9.729, 12.385], [2.947, 2.628, 12.938], [6.724, 7.602, 15.648], [6.912, 2.129, 16.145], [4.483, 0.555, 13.899], [0.623, 3.868, 15.878], [6.183, 0.821, 11.6], [7.304, 4.2, 13.238], [5.4, 9.046, 14.442], [3.878, 2.836, 15.41], [8.076, 3.024, 18.78], [1.892, 5.947, 15.243], [0.602, 9.956, 16.483], [4.374, 5.805, 15.43]]}, "structure_after_r2SCAN": {"cell_angstrom": [10.5, 10.5, 30.0], "elements": "Si Si Si O O Si O Si O O O O O Si O Si O Si O O O Si O O Si O O O O O Si Si Si O Si Si O Si O O O O Si O Si O O O O O Si Si O O O Si Si O O O Si O O Si O O O O O O O O Hf O O O Hf O O O O O O O O O O O Hf Hf O O O O Hf O Hf Hf Hf Hf Hf O O O O Hf O Hf O Hf Hf O O O O Hf O O Hf O Hf Hf Hf O O Hf Hf O Hf Hf O O O O Hf O O O O O O O O O O O Ba Ba O O O O Ba Ba Eu Eu O O O Ba Ba", "tags": "10000010011110101010001000001111110011000001101000111111111011110110100012221221221222211111122111212121121212221121112221122111221221211122122111111111111111111", "positions_angstrom": [[4.58, 6.265, 12.135], [4.351, 6.326, 9.026], [2.448, 8.462, 8.178], [2.838, 4.144, 6.338], [7.627, 9.33, 5.48], [5.653, 1.527, 7.927], [4.898, 0.953, 9.213], [7.677, 0.293, 6.174], [6.146, 0.677, 6.608], [0.967, 4.386, 12.491], [6.884, 10.142, 16.137], [4.018, 6.475, 10.596], [4.42, 7.567, 13.091], [7.079, 5.138, 6.28], [7.534, 8.382, 12.285], [1.261, 4.443, 6.587], [2.533, 3.82, 10.492], [0.442, 7.311, 6.528], [3.16, 0.382, 10.947], [1.574, 8.473, 6.794], [0.241, 3.421, 5.786], [9.214, 2.897, 6.103], [7.167, 5.008, 15.418], [8.537, 1.519, 5.443], [8.112, 7.9, 6.11], [5.745, 7.101, 8.868], [7.882, 7.853, 7.731], [10.353, 6.924, 7.979], [8.173, 2.964, 11.516], [0.133, 2.924, 10.223], [0.175, 7.333, 9.551], [9.468, 2.166, 11.044], [8.434, 7.387, 11.445], [0.545, 5.979, 10.378], [7.291, 6.694, 8.72], [4.309, 4.074, 7.016], [10.125, 6.319, 14.743], [7.99, 0.776, 15.95], [3.362, 9.729, 8.526], [4.557, 2.524, 7.328], [8.149, 4.062, 5.718], [8.451, 0.153, 7.592], [8.473, 1.536, 8.46], [9.679, 8.14, 10.589], [3.258, 0.638, 9.408], [7.405, 5.312, 7.872], [1.429, 8.367, 9.458], [3.285, 7.091, 8.092], [7.002, 2.208, 8.53], [9.685, 7.836, 5.676], [1.123, 6.944, 14.428], [0.304, 5.798, 11.98], [7.879, 6.526, 10.168], [3.528, 5.102, 12.662], [10.052, 1.296, 12.298], [9.831, 1.637, 13.921], [4.274, 2.167, 13.923], [8.919, 1.075, 9.935], [0.721, 1.273, 14.631], [4.376, 4.826, 8.451], [2.543, 3.944, 12.128], [6.064, 5.677, 12.277], [5.636, 2.842, 13.28], [1.474, 3.261, 9.378], [0.984, 4.418, 8.207], [2.22, 1.844, 8.849], [1.146, 6.95, 12.749], [9.368, 2.627, 7.7], [9.342, 3.141, 14.212], [7.318, 6.586, 5.545], [1.026, 5.926, 5.95], [5.529, 4.662, 6.09], [1.63, 10.005, 20.294], [4.152, 6.536, 22.535], [6.64, 1.289, 24.294], [4.152, 10.035, 22.536], [6.699, 3.062, 20.182], [6.682, 6.536, 22.337], [1.435, 6.532, 22.358], [10.71, 10.08, 18.837], [6.639, 4.787, 24.291], [3.84, 1.282, 24.355], [5.459, 1.394, 20.668], [9.079, 8.283, 24.357], [1.394, 4.782, 24.314], [6.639, 8.292, 24.287], [9.409, 3.029, 22.543], [6.074, 6.771, 18.215], [6.487, 10.121, 20.197], [8.624, 6.62, 15.945], [2.582, 8.318, 19.851], [7.913, 4.65, 20.505], [4.622, 8.549, 16.107], [6.681, 10.042, 22.333], [2.691, 6.533, 23.938], [7.846, 9.231, 18.967], [9.593, 8.233, 18.959], [6.539, 6.385, 20.179], [10.527, 1.28, 22.837], [9.546, 1.402, 19.021], [7.932, 10.034, 23.922], [0.386, 3.042, 18.682], [1.436, 10.034, 22.357], [5.773, 8.229, 20.738], [2.542, 1.256, 19.658], [2.691, 3.031, 23.937], [9.51, 8.046, 16.982], [10.524, 4.78, 22.84], [1.309, 8.496, 14.7], [7.932, 6.533, 23.924], [2.691, 10.033, 23.938], [9.408, 10.031, 22.541], [10.691, 8.33, 20.756], [5.873, 3.517, 18.29], [6.684, 3.032, 22.335], [1.671, 3.047, 20.241], [8.995, 5.094, 17.235], [7.901, 1.191, 20.107], [7.932, 3.03, 23.924], [3.839, 8.283, 24.354], [5.27, 4.785, 22.818], [1.739, 6.508, 20.251], [6.141, 8.603, 17.355], [1.436, 3.027, 22.355], [4.155, 3.034, 22.539], [9.462, 4.915, 19.27], [7.351, 3.796, 17.013], [9.188, 6.075, 12.24], [5.269, 8.287, 22.816], [5.272, 1.285, 22.817], [9.198, 0.872, 17.041], [1.395, 8.284, 24.315], [9.078, 4.78, 24.355], [2.623, 4.748, 19.812], [10.525, 8.283, 22.84], [8.463, 6.722, 19.564], [10.709, 1.341, 20.742], [5.339, 9.969, 18.582], [1.396, 1.284, 24.314], [9.082, 1.279, 24.356], [0.402, 6.472, 18.813], [9.409, 6.532, 22.545], [3.838, 4.784, 24.352], [5.456, 4.757, 20.713], [8.628, 0.605, 14.435], [10.782, 4.729, 20.786], [4.389, 1.556, 17.651], [1.582, 9.776, 12.442], [2.986, 2.589, 12.889], [7.008, 7.662, 15.551], [7.148, 2.166, 16.021], [4.591, 0.543, 13.772], [0.887, 3.802, 15.748], [6.172, 0.984, 11.535], [7.403, 4.222, 13.23], [5.736, 9.002, 14.202], [3.83, 2.706, 15.385], [8.379, 3.106, 18.659], [2.125, 5.924, 15.141], [1.127, 10.057, 16.426], [4.556, 5.915, 15.63]]}, "run_times": ["melt and quench of 2 cells with the learned potential PET-MAD, 64 runs (161 atoms): 1,944 to 5,264 s each on 4 vCPUs (AMD EPYC, Intel Xeon).", "r²SCAN relaxation in VASP, 128 runs (161 atoms): 1,142 to 6,429 s each on 16 vCPUs (AMD EPYC, Intel Xeon).", "HSE06 single point in VASP, 4 runs (161 atoms): 1,401 to 2,580 s each on 16 vCPUs (AMD EPYC)."]}